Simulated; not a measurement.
{"formula": "Tl3UNp3S8", "space_group": "R-3m", "property": "orbital make-up of the electronic states", "method": {"name": "r²SCAN+rVV10, with Löwdin's projections of the states", "program": "our DFT code", "known_error": "In our tests on 61 crystals, our DFT code and VASP agreed within 0.05 eV on a centre and 1 point on a share nine times in ten, but another choice of orbitals often changes a share by 10 to 60% of itself, and typically moves a centre by 0.1 eV, or by 0.3 for an early metal's d and 0.7 for a metal's p."}, "notes": ["Our DFT code projects the states on free atoms' orbitals, made orthogonal by Löwdin's method, and our own script averages over energy, so counts and shares are approximate.", "A shell's centre is the mean energy of the middle 80% of its filled states, over all its element's atoms, and its marks are the means around their 10% and 90% points. Its count includes its share of the bonds, so a formally empty shell has one too.", "In reality the 5f states of U and Np are much changed by spin–orbit coupling and by correlation, which are left out, so their figures are only a rough guide.", "Densities of states are of both spins, and are converged to about 5%, except beside narrow peaks and in dips. Those at the Fermi level are averaged over about 0.1 eV, so beside a steep edge they take in its tail.", "The rest of the states lies in shells that aren't named, such as most elements' outer s, or in no orbital, as between the atoms. Most metals' empty p shells aren't projected on, so their neighbours' counts and shares take in part of that weight.", "The d shells of U and Np are wide enough to take in part of the neighbours' states, so their weight in the filled states and at the Fermi level can be too high.", "These states are calculated without spin–orbit coupling, which would split Tl 6p.", "The remaining notes are on the crystal's structure and ground state.", "A partly filled 5f shell has several states in r²SCAN, and a calculation can end in one that is up to 0.1 eV per atom above the lowest, with another gap and another ranking of the magnetic orders.", "The ground state's moments on uranium and neptunium are the spins alone, without the orbital moments that spin–orbit coupling brings. The real moments on uranium and neptunium, and their order, may be quite different, or they may vanish.", "r²SCAN puts the filled 5f levels of uranium and neptunium too high and the empty ones too low, which can close a gap, and then makes its magnetic order unreliable.", "r²SCAN+rVV10 can give a metal moments that are too large, or that the real one lacks, and can choose the wrong order."], "caution": "The crystal's structure or ground state is in some doubt; see the notes after the results.", "values": {"filled_shells": {"Tl 6s": {"electrons_per_atom": 1.9, "centre_eV": -5.37, "lower_mark_eV": -6.9, "upper_mark_eV": -2.3}, "Tl 6p": {"electrons_per_atom": 0.9, "centre_eV": null, "lower_mark_eV": null, "upper_mark_eV": -2.7}, "U 6d": {"electrons_per_atom": 2.3, "centre_eV": null, "lower_mark_eV": null, "upper_mark_eV": -2.5}, "U 5f": {"electrons_per_atom": 2.9, "centre_eV": -1.12, "lower_mark_eV": -3.2, "upper_mark_eV": -0.2}, "Np 6d": {"electrons_per_atom": 2.0, "centre_eV": null, "lower_mark_eV": null, "upper_mark_eV": -2.2}, "Np 5f": {"electrons_per_atom": 4.1, "centre_eV": -1.0, "lower_mark_eV": -2.5, "upper_mark_eV": -0.6}, "S 3p": {"electrons_per_atom": 4.5, "centre_eV": -3.49, "lower_mark_eV": -4.9, "upper_mark_eV": -2.5}}, "states_at_the_fermi_level_per_eV_per_atom": 0.22, "mean_states_per_eV_per_atom_in_ranges_from_the_fermi_level": {"−1.5 to 0 eV": 0.62, "−0.3 to 0 eV": 0.25, "0 to 0.3 eV": 0.19, "0 to 1.5 eV": 0.77}, "shares_at_the_fermi_level_percent": {"U 5f": 56, "Np 5f": 16, "S 3p": 12, "Np 6d": 10, "U 6d": 2, "Tl 6p": 1, "the rest": 2}, "states_at_the_fermi_level_per_eV_per_atom_of_its_element": {"Tl 6s": 0.001, "Tl 6p": 0.014, "U 6d": 0.054, "U 5f": 1.86, "Np 6d": 0.11, "Np 5f": 0.18, "S 3p": 0.051}}, "structure": {"cell": {"a": 8.168, "c": 22.215}, "sites": [["Tl", "9d", 0.5, 0, 0.5], ["U", "3a", 0, 0, 0], ["Np", "9e", 0.5, 0, 0], ["S", "6c", 0, 0, 0.2659], ["S", "18h", 0.1631, 0.8369, 0.066]], "relaxed_in": "r²SCAN+rVV10", "starting_structure": "a calculated one from the Alexandria database"}, "ground_state": {"method": "r²SCAN+rVV10", "program": "our DFT code", "energy_above_hull_meV_per_atom": 51, "magnetic_order": "ferromagnetic", "kind_of_order_is_decided_in_this_method": false}, "notes_on_the_results": {"notes": ["Part of Tl 6p lies far down, among the s bands, which pull its lower mark down to −13.1 eV, and can pull its centre too, which comes out at −5.24 eV, so neither is given as a value.", "Part of U 6d lies far down, among the s bands, which pull its lower mark down to −13.3 eV, and can pull its centre too, which comes out at −5.34 eV, so neither is given as a value.", "Part of Np 6d lies far down, among the s bands, which pull its lower mark down to −13.2 eV, and can pull its centre too, which comes out at −5.06 eV, so neither is given as a value.", "Energies are from the Fermi level, and states are counted down to −12 eV, or −17 for Tl 6s, Tl 6p, U 6d, Np 6d and S 3p. A shell may have gaps between its marks, so its centre is a mean and needn't be a level. Weight in a distant band can pull a mark far out, and the centre too.", "Within 1.5 eV of the Fermi level the density of states, per eV and atom and averaged over about 0.1 eV, is highest (2.23) at +1.20 eV. Unaveraged, it is under 0.002, as in a gap or a very light band, from about −1.58 to −1.18 eV.", "The remaining notes are on the crystal's structure and ground state.", "The magnetic order is undecided, since the runs disagree on how the lowest states rank.", "Spin–orbit coupling takes the ground state's density of states at the Fermi level from 0.22 to 0.27 per eV per atom."]}, "run_times": {"this_property": ["Our DFT code, r²SCAN+rVV10 single point with density of states (15 atoms, 6×6×6 k-mesh, 10×10×10 k-mesh for the density of states, spin-polarised): 8.2 min on 16 vCPUs (Intel Xeon)."]}}